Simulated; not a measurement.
{"formula": "LaSe", "space_group": "Fm-3m", "property": "relaxed structure and ground state", "method": {"name": "r²SCAN+D3", "program": "dft", "in_general": "The crystal is relaxed with density functional theory in a plane-wave PAW code, using r²SCAN+D3, with spin. That is r²SCAN, a meta-GGA functional, with the D3(BJ) correction for dispersion forces. DFT starts from a learned potential's guess (PET-MAD or PET-OMat) where that lies near the starting structure, and from the starting structure too where the guess goes far. A few collinear magnetic orders are tried wherever a moment survives, and the relaxation keeps the starting symmetry unless such an order lowers it. All this is at 0 K, for perfectly ordered crystals, without zero-point energy, spin–orbit coupling or a Hubbard U. D3 adds an attraction between pairs of atoms, whose strength goes by their elements and their numbers of neighbours. It is used with Becke–Johnson damping and without its three-body term. D4 has one, but its pair terms differ too, since they depend on charges and have other fitted numbers. In the binding between layers, chains or molecules, that difference outweighed the triples in about half of 38 crystals that we compared. For some elements the pairs' strength can change abruptly with the number of neighbours, which put steps of up to 75 meV per atom in the energies of their measured crystals as we scaled the cells. Such steps turned up with Cr, Mn, Fe, Co, Ni, Ge, Mo, Tc, Ru, Pd, In, Sn, W, Re, Tl and Pb, though seldom with some of them."}, "structure": {"cell": {"a": 6.074}, "sites": [["La", "4a", 0, 0, 0], ["Se", "4b", 0.5, 0.5, 0.5]], "relaxed_in": "r²SCAN+D3", "starting_structure": "a measured one from the Crystallography Open Database", "before_relaxation": {"space_group": "Fm-3m", "cell": {"a": 6.044}, "sites": [["La", "4a", 0, 0, 0], ["Se", "4b", 0.5, 0.5, 0.5]]}}, "values": {"volume_Å3_per_atom": 28.01, "density_g_per_cm3": 6.46, "formation_energy_eV_per_atom": -2.283, "band_gap_eV": 0.0, "magnetic_order": "none"}, "measured": ["Measured at an unlisted temperature: a = 6.044 Å (Inorganic Materials (USSR) 5, 217, 1969; COD 1539378). The relaxed volume is 1.5% larger."], "notes_on_the_results": {"notes": ["Relaxed LaSe: space group Fm-3m, 2 atoms in the primitive cell, 28.01 Å³ per atom, 6.46 g/cm³", "Neighbours: La has 6 Se at 3.04 Å [LaSe₆ octahedron]. Se has 6 La at 3.04 Å.", "Formation energy: −2.283 eV per atom, from double hcp La (space group P6_3/mmc) and trigonal Se (space group P3_121).", "Magnetism: no moments. No lower state came from starting with parallel spins.", "Band gap (r²SCAN+D3): none, so it is a metal. The density of states at the Fermi level, averaged over about 0.1 eV, is 0.62 per eV per atom."]}, "run_times": {"this_calculation": ["r²SCAN+D3 single point, 4 runs (2 atoms): from 2 s (6×6×6 k-mesh, spin-polarised) to 7 s (1,024 k-points, spin-polarised, light settings) on 4 vCPUs, summing to 15 s.", "r²SCAN+D3 relaxation, 2 runs (2 atoms, 4 steps): 6 s (12×12×12 k-mesh) and 19 s (16×16×16 k-mesh) on 4 vCPUs.", "r²SCAN+D3 single point with band energies (2 atoms, 9×9×9 k-mesh, bands at 132 k-points): 3 s on 4 vCPUs (Intel Xeon).", "s-dftd3, D3 dispersion energies at several volumes (2 atoms): 1 s on 4 vCPUs (AMD EPYC).", "Together these used 2.9 vCPU-minutes."]}}